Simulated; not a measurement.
{"formula": "La2MgSn", "space_group": "P4/mmm", "property": "Bader charges", "method": {"name": "r²SCAN, with Bader's analysis of the density", "program": "our DFT code", "known_error": "In our tests on over 100 crystals, our DFT code's and VASP's mean charges of an element differed by 0.01 e in the median, and by about 0.3 e at most, in perchlorates, where our DFT code's match a calculation with all the electrons."}, "notes": ["A Bader charge is not an oxidation state: in a salt it's usually smaller, and in an alloy it also counts how the atoms share the space.", "Our own script averages the atoms' charges, and gives any maximum of the density on a bond between two like atoms of a non-metal or metalloid to those atoms.", "Electrons between the atoms, as in an electride, count as an atom's unless the density has a maximum there.", "The values leave out spin–orbit coupling."], "caution": "The crystal's structure or ground state is in some doubt; see the notes after the results.", "structure": {"cell": {"a": 5.206, "c": 4.497}, "sites": [["La", "2e", 0, 0.5, 0.5], ["Mg", "1a", 0, 0, 0], ["Sn", "1c", 0.5, 0.5, 0]], "relaxed_in": "r²SCAN", "starting_structure": "a calculated one from the Alexandria database"}, "values": {"mean_charges_e": {"La": 0.94, "Mg": 0.05, "Sn": -1.93}, "mean_basin_volumes_Å3": {"La": 28.2, "Mg": 22.2, "Sn": 43.3}}, "ground_state": {"method": "r²SCAN", "program": "our DFT code", "energy_above_hull_meV_per_atom": 71, "magnetic_order": "none"}, "notes_on_the_results": {"notes": ["The remaining notes are on the crystal's structure and ground state.", "Learned potentials relaxed some other structures of this formula and put them higher, and DFT didn't calculate them, so one may still be lower."]}, "run_times": {"this_property": ["Our DFT code, r²SCAN single point with Bader charges (4 atoms, 1,620 k-points): 16 s on 4 vCPUs (AMD EPYC)."]}}